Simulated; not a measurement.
{"title": "F* + H* → HF(g), at facing atoms of two dimer rows (Si–F and Si–H) on otherwise H-covered Si(001)-2×1", "sort": "recombinative desorption", "process": "epitaxy on Si from the vapour, or its doping, pretreatment or contamination", "equation": "F* + H* → HF(g)", "surface": "H-covered Si(001)-2×1: rows of dimers, eight to a cell. Each dangling bond bears H, except at the reacting site. The site is facing atoms of two dimer rows (Si and Si), of which the first bears F and the second H. In the equation, * marks a group on the surface.", "series": [{"series": "recombinative desorption, as the reaction changes (crystal: Si; face: (001)-2×1; cover of the other sites: H; site: facing atoms of two dimer rows)", "what_changes": "the reaction", "here": "F* + H* → HF(g), at facing atoms of two dimer rows (Si–F and Si–H)"}, {"series": "recombinative desorption, as the site changes (reaction: F* + H* → HF(g); crystal: Si; face: (001)-2×1; cover of the other sites: H)", "what_changes": "the site", "here": "at facing atoms of two dimer rows (Si–F and Si–H)"}, {"series": "recombinative desorption, as the cover of the other sites changes (reaction: F* + H* → HF(g); crystal: Si; face: (001)-2×1; at facing atoms of two dimer rows (Si–F and Si–H))", "what_changes": "the cover of the other sites", "here": "H"}, {"series": "recombinative desorption, as the crystal changes (reaction: F* + H* → HF(g); face: (001)-2×1; cover of the other sites: H; site: facing atoms of two dimer rows)", "what_changes": "the crystal", "here": "Si, at facing atoms of two dimer rows (Si–F and Si–H)"}, {"series": "recombinative desorption, as the site's atoms change (reaction: F* + H* → HF(g); crystal: Si; face: (001)-2×1; cover of the other sites: H; site: facing atoms of two dimer rows)", "what_changes": "the site's atoms", "here": "at facing atoms of two dimer rows (Si–F and Si–H)"}], "method": {"slab": "The slab has 7 atomic layers, and was built at the bulk's r²SCAN+rVV10 lattice constants. Its lowest two layers are held, as is the underside's ending of H. The top's reconstruction and cover were chosen, and weren't tested against others. For this record DFT relaxed all but the 64 held atoms of the slab's 160 (Si₁₁₂H₄₇F), in a periodic cell of 15.37 by 15.37 Å at 90° (2.36 nm²) that is 22.5 Å high. Any DFT that went into making the slab beforehand, as for its lattice constants, was done in our DFT code, another plane-wave PAW code.", "dft": "Plane-wave PAW DFT in VASP 6.6.1, with a cutoff of 500 eV, the single k-point (0.25, 0.25), Gaussian smearing of 0.02 eV and a dipole correction. Each gas is one molecule in a box, at the same cutoff. The PAW datasets are VASP's F_GW_new, H_GW and Si, whose projectors are applied in real space on slabs. Structures were converged on r²SCAN+rVV10's own forces, to 0.03 eV/Å unless a doubt says otherwise, by our optimiser, in which a learned potential only chooses the next point. Each energy is then a single point from a fresh start, with its total moment held at a whole number. Where a closed shell on a slab had orbitals that polarise easily, or a narrow gap, a start with opposed moments was tried too, and a triplet if that won, if the gap was narrow or, in r²SCAN+rVV10, if one atom had filled and empty levels close together. A molecule with a small gap was tried at other total moments. Other methods began from r²SCAN+rVV10's moments, and on a slab kept an open shell's total. The lowest state is given, and that search can miss a lower one. The values in HSE06-D3(BJ), rev-vdW-DF2 and RPBE are such single points on r²SCAN+rVV10's structures, and not those methods' own minima or saddles. RPBE has no dispersion term, so can put a state that dispersion binds, as it does a large adsorbed molecule, far too high. Short launches in RPBE start each run, seed its spins, and print the charges of r²SCAN+rVV10's orbitals, which they then hold still. Their energies and forces, of which VASP can warn, aren't used.", "search": "Paths were searched with the potential PET-MAD (PET-MAD-S 1.6, learned from r²SCAN without spin), with D3(BJ) added. From 1 choice of reacting atoms it relaxed 95 poses with the bonds half made, tried to climb from 1 of them to saddles, and drove the bonds from 10 other starts, and found 11 paths, repeats included. One of the lowest paths was then tried in DFT. Each saddle has a negative curvature in DFT, and was followed down on both sides. A lower path, or another reaction altogether, may exist.", "clusters": "A value “on a cluster” is the slab's in HSE06-D3(BJ), plus the named method's less HSE06-D3(BJ)'s on H19FSi11, which is cut from each structure around the reacting atoms, with H on its 16 cut bonds. A gas is its own cluster. Those runs are PySCF's, all-electron and scalar-relativistic (X2C), with density fitting and no counterpoise correction. The functionals are in x2c-TZVPPall with added diffuse functions, and the VV10 and rVV10 terms are evaluated on densities that were converged without them. Whatever the cluster leaves out, such as most of a molecule's binding by dispersion, stays the hybrid's. As a test of the cut, the change from r²SCAN+rVV10 to HSE06-D3(BJ) in the barrier differs by 0.04 eV between cluster and slab, or 1% of that value. In six other cases, ωB97M-V's values on a cluster lay a mean 0.07 eV (6%) from its values on the whole slab in our DFT code, mostly binding more, and 0.19 eV (25%) for one adsorption.", "zero_point_terms": "They are harmonic, from the vibrations of 12 atoms at and around the reacting bonds, with all the others held. Each is for r²SCAN+rVV10's own states, and needn't suit a method whose value is between others. DFT's are from central differences of 0.03 Å, which soften the turning of an X–H, so that a free H₂'s or HF's reads up to about 200i cm⁻¹. "}, "known_errors": ["This sort of step missed our check against measurements. Against 6 measured barriers to the desorption of H₂ from Si, Ge and diamond, and of HCl and HBr from Ge, with zero-point terms added and the lowest of our mechanisms for each, r²SCAN+rVV10 was off by 0.33 eV on average (15% of their mean size), and too high in 4. On the same structures the error was 0.34 eV (15%) in HSE06-D3(BJ), 0.43 eV (19%) in rev-vdW-DF2, 0.49 eV (21%) in RPBE. Of 8 differences over 0.3 eV between those cases, r²SCAN+rVV10 had the right sign in 8, and was off by 0.63 eV (39%) on average. Most of the references rest on desorption peaks with an assumed prefactor, and are uncertain by about 15%. The largest misses, on diamond, are each for one mechanism. These checks, and any counts of repeated searches, are from calculations in our DFT code, another code. On our DFT code's structures for 81 cases, VASP's barriers and energies differed from that code's by a mean 0.016 eV in r²SCAN+rVV10 (1.4% of their mean size), by 0.009 eV or less in HSE06-D3(BJ) and RPBE (under 1%), and by 0.031 eV in rev-vdW-DF2 (3%). In the 38 quickest of 64 cases that were repeated whole, r²SCAN+rVV10's values differed by a median 0.013 eV (1%). But three of those searches ended with another path or site, and had values up to fourfold, or 1.5 eV, apart.", "In 94 random steps of this kind, a second search with two to four times the tries found a path more than 0.1 eV lower, or one with no barrier, in 6, where barriers averaged 1.0 eV. Six slower ones hadn't ended, and neither search can find a mechanism that wasn't among its routes.", "In our DFT code, a finer k-mesh moved barriers and reaction energies by under 0.01 eV on average (under 1%), and by 0.17 eV at most.", "Energies are electronic ones, extrapolated to no smearing, with no zero-point, thermal or entropy terms and no spin–orbit coupling. They hold for this slab and coverage, and the slab's size wasn't varied for this case."], "reacting_bonds": {"site_and_mechanism": "the two groups join and leave", "bonds_to_form": ["F159–H160"], "bonds_to_break": ["Si10–H160"], "bonds_free_to_break_or_stay": ["Si11–F159"]}, "outcome": "One saddle was found on the path.", "values": [{"quantity": "barrier", "definition": "The energy of the saddle less that of the surface before the step.", "eV": {"r²SCAN+rVV10": 3.34, "HSE06-D3(BJ)": 3.28, "rev-vdW-DF2": 2.97, "RPBE": 3.05, "ωB97M-V on a cluster": 3.54}, "agreement": "The slab's 3 methods with dispersion span 0.37 eV, or 11% of r²SCAN+rVV10's value.", "zero_point_term_to_add_eV": {"r²SCAN+rVV10": -0.06}}, {"quantity": "reverse barrier", "definition": "The energy of the saddle less that of the path's end.", "eV": {"r²SCAN+rVV10": 0.02, "HSE06-D3(BJ)": 0.09, "rev-vdW-DF2": 0.0, "RPBE": 0.05, "ωB97M-V on a cluster": 0.03}, "agreement": "The slab's 3 methods with dispersion span 0.09 eV.", "zero_point_term_to_add_eV": {"r²SCAN+rVV10": -0.04}}, {"quantity": "largest rise", "definition": "Each method's own largest rise from one state to a later one, between the reactants and the products, among the states that it calculated. In r²SCAN+rVV10 it's from the surface before the step to the products apart.", "eV": {"r²SCAN+rVV10": 3.37, "HSE06-D3(BJ)": 3.28, "rev-vdW-DF2": 3.28, "RPBE": 3.05, "ωB97M-V on a cluster": 3.54}, "agreement": "The slab's 3 methods with dispersion span 0.09 eV, or 3% of r²SCAN+rVV10's value.", "zero_point_term_to_add_eV": {"r²SCAN+rVV10": -0.03}}, {"quantity": "reaction energy", "definition": "The energy of the products apart less that of the surface before the step. It's negative where the step releases energy. The surface after is the lowest of 3 relaxed forms.", "eV": {"r²SCAN+rVV10": 3.37, "HSE06-D3(BJ)": 3.2, "rev-vdW-DF2": 3.28, "RPBE": 3.0, "ωB97M-V on a cluster": null}, "agreement": "The slab's 3 methods with dispersion agree on the sign, and span 0.17 eV, or 5% of r²SCAN+rVV10's value. RPBE, without dispersion, has the same sign as r²SCAN+rVV10.", "zero_point_term_to_add_eV": {"r²SCAN+rVV10": -0.03}}, {"quantity": "reaction energy before anything leaves", "definition": "The energy of the path's end less that of the surface before the step.", "eV": {"r²SCAN+rVV10": 3.33, "HSE06-D3(BJ)": 3.19, "rev-vdW-DF2": 2.97, "RPBE": 3.0, "ωB97M-V on a cluster": 3.51}, "agreement": "The slab's 3 methods with dispersion agree on the sign, and span 0.36 eV, or 11% of r²SCAN+rVV10's value. RPBE, without dispersion, has the same sign as r²SCAN+rVV10.", "zero_point_term_to_add_eV": {"r²SCAN+rVV10": -0.02}}, {"quantity": "desorption energy of what leaves", "definition": "The energy of the products apart less that of the path's end. It includes the surface's relaxation afterwards, and no barrier to it was searched for.", "eV": {"r²SCAN+rVV10": 0.04, "HSE06-D3(BJ)": 0.01, "rev-vdW-DF2": 0.31, "RPBE": 0.0, "ωB97M-V on a cluster": null}, "agreement": "The slab's 3 methods with dispersion agree on the sign, and span 0.30 eV.", "zero_point_term_to_add_eV": {"r²SCAN+rVV10": -0.01}}], "rate_constants": {"about": "log₁₀ of rates in s⁻¹ over one saddle at one site, by harmonic transition-state theory. Each takes its method's energies, and r²SCAN+rVV10's quantum vibrations of the atoms that the zero-point terms cover, with those under 50 cm⁻¹ raised to that. The spread is that of the methods with dispersion. It isn't the whole error, since tunnelling, other paths, anharmonic motion and the other atoms' entropy are left out. None is given where a barrier is too low for the theory, or from a molecule that the method binds by under 3kT. They haven't been checked against measurements, and aren't rates of growth or etching.", "tables": [{"of": "From the surface before the step over the saddle.", "rates": [{"celsius": 400, "log10_per_second": {"r²SCAN+rVV10": -11.3, "HSE06-D3(BJ)": -10.8, "rev-vdW-DF2": -8.6, "RPBE": -9.2, "ωB97M-V on a cluster": -12.8}, "spread_in_decades": 4.2}, {"celsius": 600, "log10_per_second": {"r²SCAN+rVV10": -5.6, "HSE06-D3(BJ)": -5.3, "rev-vdW-DF2": -3.5, "RPBE": -4.0, "ωB97M-V on a cluster": -6.8}, "spread_in_decades": 3.3}, {"celsius": 800, "log10_per_second": {"r²SCAN+rVV10": -2.1, "HSE06-D3(BJ)": -1.8, "rev-vdW-DF2": -0.3, "RPBE": -0.7, "ωB97M-V on a cluster": -3.0}, "spread_in_decades": 2.7}, {"celsius": 1000, "log10_per_second": {"r²SCAN+rVV10": 0.4, "HSE06-D3(BJ)": 0.7, "rev-vdW-DF2": 1.9, "RPBE": 1.5, "ωB97M-V on a cluster": -0.4}, "spread_in_decades": 2.3}]}]}, "notes": ["ωB97M-V on a cluster gave no energy for the surface after the step. A closed shell or a doublet on the cluster can't stand for the slab's spin.", "HSE06-D3(BJ)'s exact exchange is on VASP's coarser grid (PRECFOCK = Fast). "], "states": {"about": "All of these are r²SCAN+rVV10's, unless a key names another method. An atom's number is its place in the cell, and a bonded neighbour is any atom within about 1.3 times the sum of the covalent radii, which at a saddle can be a mere contact. Energies count from the surface before the step, with any arriving gas far away. An imaginary wavenumber is from DFT's curvature along a direction that the optimiser's model gave, so its size is roughly a lower limit. Stiff vibrations are the harmonic ones above 1300 cm⁻¹, of the atoms around the reacting bonds alone. An atom's moment is that within its Voronoi cell. A slab's gap and edges are those of the whole thin slab at its k-points, surface states and underside included, so they aren't the material's own. Those points omit Γ, so they can overstate even the slab's gap, and serve only to compare states. Where a molecule has no bound empty level, its LUMO is a state of its box. The dipole is the whole cell's, and is positive where its positive end is on top. Bader's charges are left out where their basins were doubtful, and on a slab with covalent bonds between like atoms, where their signs can mislead. Hirshfeld's are on another scale, and are usually several times smaller. ", "in_order": [{"state": "the surface before the step", "is": "a minimum", "energy_eV": 0.0, "lengths_Å": {"F159–H160": 4.19, "Si10–H160": 1.49, "Si11–F159": 1.62}, "stiff_vibrations_per_cm": [2155, 2158, 2163], "bonded_neighbours_Å": {"Si10": "H160 1.49, Si26 2.36, Si22 2.36, Si9 2.41", "Si11": "F159 1.62, Si23 2.35, Si27 2.35, Si12 2.41", "F159": "Si11 1.62", "H160": "Si10 1.49"}, "hirshfeld_charges_e": {"Si10": 0.07, "Si11": 0.18, "F159": -0.2, "H160": -0.07}, "gap_eV": {"r²SCAN+rVV10": 1.96, "HSE06-D3(BJ)": 2.39}, "band_edges_from_the_vacuum_eV": {"r²SCAN+rVV10": {"highest_filled": -5.47, "lowest_empty": -3.51}, "HSE06-D3(BJ)": {"highest_filled": -5.73, "lowest_empty": -3.33}}, "dipole_e_Å": 0.08}, {"state": "the path's start", "is": "a minimum", "energy_eV": 0.0, "lengths_Å": {"F159–H160": 4.15, "Si10–H160": 1.49, "Si11–F159": 1.62}}, {"state": "the saddle", "is": "a saddle", "energy_eV": 3.34, "lengths_Å": {"F159–H160": 1.04, "Si10–H160": 2.15, "Si11–F159": 2.26}, "angles_deg": {"Si10–H160–F159": 166, "Si11–F159–H160": 136}, "stiff_vibrations_per_cm": [1867, 2146, 2171], "bonded_neighbours_Å": {"Si10": "Si26 2.36, Si22 2.36, Si9 2.47", "Si11": "F159 2.26, Si27 2.31, Si23 2.31, Si12 2.46", "F159": "H160 1.04, Si11 2.26", "H160": "F159 1.04"}, "hirshfeld_charges_e": {"Si10": -0.09, "Si11": 0.17, "F159": -0.16, "H160": 0.09}, "gap_eV": {"r²SCAN+rVV10": 0.85, "HSE06-D3(BJ)": 1.21}, "dipole_e_Å": 0.11}, {"state": "the path's end", "is": "a minimum", "energy_eV": 3.33, "lengths_Å": {"F159–H160": 0.99, "Si10–H160": 2.2, "Si11–F159": 2.65}, "stiff_vibrations_per_cm": [2144, 2174, 2724], "bonded_neighbours_Å": {"Si10": "Si22 2.37, Si26 2.37, Si9 2.44", "Si11": "Si27 2.30, Si23 2.30, Si12 2.42", "F159": "H160 0.99", "H160": "F159 0.99"}, "hirshfeld_charges_e": {"Si10": -0.09, "Si11": 0.16, "F159": -0.2, "H160": 0.09}, "gap_eV": {"r²SCAN+rVV10": 0.49, "HSE06-D3(BJ)": 0.82}, "dipole_e_Å": 0.04}, {"state": "the surface after the step", "is": "a minimum", "stiff_vibrations_per_cm": [2158, 2161], "bonded_neighbours_Å": {"Si10": "Si26 2.34, Si22 2.34, Si9 2.40", "Si11": "Si23 2.34, Si27 2.34, Si12 2.40"}, "hirshfeld_charges_e": {"Si10": 0.01, "Si11": 0.01}, "moments_muB": {"cell": 0.0, "Si11": 0.67, "Si10": -0.67}, "gap_eV": {"r²SCAN+rVV10": 1.22, "HSE06-D3(BJ)": 1.56}, "band_edges_from_the_vacuum_eV": {"r²SCAN+rVV10": {"highest_filled": -5.12, "lowest_empty": -3.9}, "HSE06-D3(BJ)": {"highest_filled": -5.31, "lowest_empty": -3.75}}, "dipole_e_Å": 0.19}, {"state": "the leaving gas", "is": "a molecule of HF", "lengths_Å": {"F159–H160": 0.92}, "stiff_vibrations_per_cm": [4059], "bonded_neighbours_Å": {"F159": "H160 0.92", "H160": "F159 0.92"}, "hirshfeld_charges_e": {"F159": -0.22, "H160": 0.22}, "homo_lumo_gap_eV": {"r²SCAN+rVV10": 9.71, "HSE06-D3(BJ)": 10.73}}]}, "structures": {"about": "Positions in Å of the reacting groups and the atoms that hold them, with the vacuum along +z. The slab is periodic in its plane, so two bonded atoms may be printed a cell apart. The minima and saddles are r²SCAN+rVV10's.", "the path's start": "Si9 0.72 7.69 14.99; Si10 3.13 7.69 14.99; Si11 8.41 7.69 14.95; Si12 10.82 7.69 14.98; Si22 3.74 5.77 13.76; Si23 7.79 5.76 13.75; Si26 3.74 9.61 13.76; Si27 7.79 9.62 13.75; F159 7.82 7.69 16.45; H160 3.67 7.69 16.38", "the saddle": "Si9 0.96 7.69 15.08; Si10 3.43 7.69 15.17; Si11 8.28 7.69 14.70; Si12 10.72 7.69 15.02; Si22 3.73 5.82 13.75; Si23 7.74 5.69 13.67; Si26 3.73 9.55 13.75; Si27 7.73 9.68 13.67; F159 6.48 7.68 16.05; H160 5.45 7.68 15.93", "the path's end": "Si9 0.88 7.69 15.04; Si10 3.32 7.69 15.20; Si11 8.44 7.69 14.63; Si12 10.83 7.69 14.99; Si22 3.71 5.84 13.78; Si23 7.73 5.70 13.71; Si26 3.71 9.54 13.78; Si27 7.73 9.68 13.71; F159 6.30 7.69 16.20; H160 5.32 7.69 16.12"}, "run_times": ["relaxations with the learned potential PET-MAD and D3(BJ) (160 atoms): 31 s on 8 vCPUs (AMD EPYC).", "search for the step's paths with the learned potential PET-MAD and D3(BJ) (160 atoms): 725 s on 16 vCPUs (Intel Xeon).", "single points of a molecule or a capped cluster in HSE06-D3(BJ), ωB97M-V, r²SCAN+rVV10, in a triple-zeta basis, in PySCF, 3 runs (31 atoms): 314 to 451 s each on 16 vCPUs (AMD EPYC).", "single points of a molecule or a capped cluster in HSE06-D3(BJ), ωB97M-V, r²SCAN+rVV10, in a triple-zeta basis, in PySCF (2 atoms): 6 s on 8 vCPUs (AMD EPYC)."]}